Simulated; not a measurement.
{"material": "RuSb", "structure_type": "space group Pnma", "space_group": "Pnma (62)", "method": "Plane-wave PAW DFT, on a perfect, fully ordered crystal. r²SCAN, PBEsol and RPBE each relaxed it at 0 K within its space group, and searched its primitive cell for a lower electronic or magnetic state. Each keeps its own lattice. The main method is r²SCAN, whose lattice and moments any further method takes, with no such search. Spin–orbit coupling is left out unless it's named. The linearised Boltzmann equation was solved with harmonic phonons and their couplings from density-functional perturbation theory. It leaves out thermal expansion, anharmonicity, defects, and scattering by other electrons or by spins. A mean resistivity is that of the mean conductivity. A mean free path is the Fermi surface's ρλ over the resistivity, unless it's weighted by the current.", "lab_check": "This method missed its lab check. At room temperature the main method differed from the measured phonon-limited resistivities of 10 compounds by a factor of 1.6 on average (7 too low). Studies of one compound can differ by 70%. It differed from 16 less certain values, most of which include defects' resistance, by a factor of 1.9 on average (15 too low).", "conventional_cell_by_method": {"r²SCAN": {"a_A": 5.8756, "b_A": 3.821, "c_A": 6.5948}, "PBEsol": {"a_A": 5.8366, "b_A": 3.8247, "c_A": 6.5008}, "RPBE": {"a_A": 5.9299, "b_A": 3.8952, "c_A": 6.6477}}, "primitive_cell_in_r²SCAN": {"vectors_A": [[5.8756, 0.0, 0.0], [0.0, 3.821, 0.0], [0.0, 0.0, 6.5948]], "fractional_sites": [["Ru", 0.0048, 0.25, 0.2074], ["Ru", 0.4952, 0.75, 0.7074], ["Ru", 0.9952, 0.75, 0.7926], ["Ru", 0.5048, 0.25, 0.2926], ["Sb", 0.2004, 0.25, 0.5827], ["Sb", 0.2996, 0.75, 0.0827], ["Sb", 0.7996, 0.75, 0.4173], ["Sb", 0.7004, 0.25, 0.9173]]}, "doubts": ["Some of these results are doubtful; see the notes after them."], "by_method": {"r²SCAN": {"resistivity_uohm_cm": {"295 K": {"along a": 99.1, "along b": 35.4, "along c": 70.7, "mean": 57.2}, "373 K": {"along a": 125.0, "along b": 44.7, "along c": 88.8, "mean": 72.1}, "673 K": {"along a": 212.0, "along b": 76.2, "along c": 151.0, "mean": 123.0}}, "at_295_K": {"mean_free_path_nm": {"along a": 1.55, "along b": 2.6, "along c": 1.98}, "current_weighted_mean_free_path_nm": {"along a": 1.95, "along b": 3.05, "along c": 2.28}}, "on_the_0_K_Fermi_surface": {"electron_phonon_coupling": 0.718, "transport_coupling": {"along a": 0.965, "along b": 0.699, "along c": 0.913}, "log_mean_phonon_meV": 11.1, "squared_plasma_energy_eV2": {"along a": 9.85, "along b": 20.9, "along c": 12.9}}}, "PBEsol": {"resistivity_uohm_cm": {"295 K": {"along a": 109.0, "along b": 34.4, "along c": 76.1, "mean": 58.4}, "373 K": {"along a": 136.0, "along b": 42.7, "along c": 94.5, "mean": 72.6}, "673 K": {"along a": 229.0, "along b": 71.3, "along c": 159.0, "mean": 122.0}}, "at_295_K": {"mean_free_path_nm": {"along a": 1.48, "along b": 2.45, "along c": 1.75}, "current_weighted_mean_free_path_nm": {"along a": 1.81, "along b": 2.9, "along c": 2.08}}, "on_the_0_K_Fermi_surface": {"electron_phonon_coupling": 0.691, "transport_coupling": {"along a": 0.891, "along b": 0.679, "along c": 0.842}, "log_mean_phonon_meV": 11.7, "squared_plasma_energy_eV2": {"along a": 8.24, "along b": 20.9, "along c": 11.4}}}, "RPBE": {"resistivity_uohm_cm": {"295 K": {"along a": 118.0, "along b": 40.8, "along c": 83.7, "mean": 66.8}, "373 K": {"along a": 146.0, "along b": 50.2, "along c": 103.0, "mean": 82.2}, "673 K": {"along a": 246.0, "along b": 83.4, "along c": 172.0, "mean": 137.0}}, "at_295_K": {"mean_free_path_nm": {"along a": 1.34, "along b": 2.23, "along c": 1.67}, "current_weighted_mean_free_path_nm": {"along a": 1.66, "along b": 2.65, "along c": 1.96}}, "on_the_0_K_Fermi_surface": {"electron_phonon_coupling": 0.738, "transport_coupling": {"along a": 0.962, "along b": 0.728, "along c": 0.917}, "log_mean_phonon_meV": 11.2, "squared_plasma_energy_eV2": {"along a": 8.02, "along b": 18.3, "along c": 10.9}}}, "r²SCAN with spin–orbit coupling": {"resistivity_uohm_cm": {"295 K": {"along a": 104.0, "along b": 37.0, "along c": 76.3, "mean": 60.3}, "373 K": {"along a": 132.0, "along b": 46.6, "along c": 96.2, "mean": 76.1}, "673 K": {"along a": 227.0, "along b": 80.0, "along c": 164.0, "mean": 131.0}}, "at_295_K": {"mean_free_path_nm": {"along a": 1.51, "along b": 2.53, "along c": 1.96}, "current_weighted_mean_free_path_nm": {"along a": 1.86, "along b": 2.98, "along c": 2.24}}, "on_the_0_K_Fermi_surface": {"electron_phonon_coupling": 0.687, "transport_coupling": {"along a": 0.877, "along b": 0.658, "along c": 0.862}, "log_mean_phonon_meV": 11.3, "squared_plasma_energy_eV2": {"along a": 9.01, "along b": 19.6, "along c": 11.7}}}}, "mean_resistivity_at_295_K": {"range_across_methods_as_percent_of_their_mean": 16.0, "over_copper's_in_the_same_functional": {"r²SCAN": 34.5, "PBEsol": 36.0, "RPBE": 35.8, "r²SCAN with spin–orbit coupling": 36.4}}, "convergence_in_r²SCAN_at_295_K": {"meshes": {"electrons": [9, 16, 8], "phonons": [3, 4, 2], "scattering": [12, 16, 8]}, "compared_with": "only a scattering mesh of half the divisions", "largest_change_of_the_resistivity_along_an_axis_percent": 0.5}, "notes_on_the_results": {"doubts": ["By 373 K its mean free path is as short as 1.4 nm, or a few atomic spacings, where the Boltzmann equation is unreliable."]}, "run_times": ["r²SCAN relaxation of the crystal, with a search for lower electronic states, in the DFT code (8 atoms): 89 s on 32 vCPUs (AMD EPYC).", "PBEsol relaxation of the crystal, with a search for lower electronic states, in the DFT code (8 atoms): 107 s on 32 vCPUs (Intel Xeon).", "RPBE relaxation of the crystal, with a search for lower electronic states, in the DFT code (8 atoms): 121 s on 32 vCPUs (AMD EPYC 9755).", "r²SCAN phonons and phonon-limited resistivity, in the DFT code, 2 runs (8 atoms): 875 to 1,795 s each on 32 vCPUs (AMD EPYC, Intel Xeon).", "PBEsol phonons and phonon-limited resistivity, in the DFT code, 2 runs (8 atoms): 2,216 to 2,541 s each on 32 vCPUs (Intel Xeon).", "RPBE phonons and phonon-limited resistivity, in the DFT code, 2 runs (8 atoms): 699 to 1,176 s each on 32 vCPUs (AMD EPYC, AMD EPYC 9755).", "r²SCAN with spin–orbit coupling phonons and phonon-limited resistivity, in the DFT code, 2 runs (8 atoms): 6,118 to 9,516 s each on 32 vCPUs (AMD EPYC)."]}